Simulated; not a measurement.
{"material": "Nb₄N₅ on Ga₂AsP(110)", "family": "metallic compounds on III–V and II–VI semiconductors", "design": {"semiconductor": "Ga2AsP", "face": "(110)", "contact": "Nb4N5"}, "name": "Nb₄N₅ on Ga₂AsP(110)", "semiconductor": "Ga2AsP", "semiconductor_face": "(110)", "contact": "Nb4N5", "contact_structure": "relaxed from COD 1539323", "contact_space_group": "I4/m", "spin": "none, so any magnetic order is left out", "terminating_element": null, "segregated_element": null, "method": "Periodic cells of alternating semiconductor and contact, each with two interfaces and its own orientation of the contact, which takes the strain. The learned potential PET-MAD chose each cell's endings and arrangement. Our DFT code then relaxed all but the semiconductor's middle in r²SCAN (PAW, 480 eV). A barrier joins r²SCAN's Fermi level to the bulk's HSE06 band edges through the electrostatic potential in that middle, with spin–orbit coupling in the valence edge. It and the interface energy are means of the cell's two interfaces. The interface energy is against the bulk semiconductor and the strained contact, whose strain energy is the learned potential's, at the chemical potentials given, which are in the middle of any range that is left free, and against the pure element for any added atoms. That with no reservoir has each cell at the potentials that favour it least, of those that the two crystals allow with the difference between the two mixed elements held as given. A relaxation has settled once its forces are under 0.12 eV/Å and the next step promises under 0.03 eV, or once they are under 0.35 eV/Å and two steps have gained under 0.03 eV.", "check_against_measurements": {"summary": "This method failed its comparison with measurements on such contacts. Against 47 published barriers of cleanly laid contacts on III–V crystals, nearly all pure metals and two on an antimony-covered face, it was 0.30 eV off (root mean square), and 0.19 eV too low on average. The difference between two contacts on one crystal was 0.22 eV off, which is worse than the 0.17 eV of predicting none, though the difference between two semiconductors under one metal did beat that. These compounds, the ordered alloys and interface energies are unchecked. So these values are this method's, and aren't known to be a real contact's.", "properties": {}}, "notes": ["with one cell, the barrier is that of the arrangement found, and another search could give a different one", "arsenic's chemical potential is against its layers as r²SCAN relaxed them, which lie much further apart than in grey arsenic", "every interface is clean and at 0 K; the search lets the outer 3 to 4 Å of each crystal mix, which for a reactive metal can take up most or all of the contact, as that may be only 11 Å thick", "the search is short and can miss the lowest arrangement, and the barriers have no image lowering or band bending", "the k-mesh is shifted to leave out the zone's centre, so states at a band's very edge aren't sampled; a negative barrier means that the Fermi level lies in the band, and its size is rough", "VASP supplied the band edges' small steps from the k-mesh to the true extrema, and the spin–orbit shift", "the two mixed elements' chemical potentials differ as the energies of formation of GaAs and GaP do, or as nearly as the contact allows", "Ga₂AsP is an ordered crystal, which stands for the alloy with equal parts"], "electron_barrier_eV": 1.22, "hole_barrier_eV": 0.59, "hse06_band_gap_eV": 1.81, "interface_energy_J_per_m2": 1.77, "interface_energy_with_no_reservoir_J_per_m2": 2.09, "values_are": "means over the cells", "cells_without_a_result": 0, "barrier_standard_error_eV": 0.15, "barrier_standard_error_is": "from the difference between a cell's two interfaces", "chemical_potentials_against_the_elements_eV": {"Ga": -0.44, "As": -0.44, "P": -0.59, "Nb": -1.39, "N": -1.11}, "cells": [{"contact_face": "(110)", "contact_strains_percent": [4.7, 0.3], "area_angstrom2": 65.6, "formula": "As22Ga39N43Nb36P18", "electron_barrier_eV": 1.22, "hole_barrier_eV": 0.59, "interface_energy_J_per_m2": 1.77, "rough_electron_barriers_at_the_semiconductors_upper_and_lower_faces_from_the_field_in_its_middle_eV": [1.07, 1.37], "k_mesh": [6, 2, 1], "largest_force_eV_per_angstrom": 0.107, "relaxation_settled": true, "thickest_mixed_layer_angstrom": 0.0, "contact_atoms": 79, "contact_atoms_over_3.6_angstrom_from_the_semiconductors": 57, "structure_from_the_learned_potential": {"lattice_angstrom": [[0.0, 5.561, 0.0], [-11.791, 0.0, 0.0], [-4.132, 0.222, 40.698]], "species": ["Nb", "Nb", "Nb", "N", "N", "N", "Nb", "Nb", "Nb", "N", "N", "N", "N", "N", "Nb", "Nb", "Nb", "N", "N", "Ga", "As", "Ga", "As", "As", "Ga", "P", "P", "P", "Ga", "Ga", "Ga", "Ga", "Ga", "Ga", "As", "As", "As", "Ga", "P", "Ga", "P", "Ga", "P", "As", "Ga", "As", "Ga", "As", "Ga", "Ga", "P", "Ga", "P", "Ga", "P", "As", "Ga", "As", "Ga", "As", "Ga", "Ga", "P", "Ga", "P", "Ga", "P", "As", "Ga", "As", "Ga", "As", "Ga", "Ga", "P", "Ga", "P", "Ga", "P", "As", "As", "As", "Ga", "Ga", "Ga", "Ga", "P", "Ga", "Ga", "P", "P", "Ga", "As", "As", "Ga", "Ga", "As", "As", "N", "Nb", "Nb", "N", "Nb", "N", "N", "N", "N", "Nb", "Nb", "Nb", "N", "N", "Nb", "N", "Nb", "Nb", "N", "N", "N", "Nb", "Nb", "Nb", "N", "N", "N", "Nb", "Nb", "Nb", "N", "N", "N", "Nb", "Nb", "Nb", "N", "N", "N", "N", "N", "N", "Nb", "Nb", "Nb", "N", "N", "N", "Nb", "Nb", "Nb", "N", "N", "N", "Nb", "Nb", "Nb", "N", "N", "N"], "cartesian_positions_angstrom": [[-6.7, 5.292, -15.993], [-2.788, 1.487, -15.978], [-10.681, 3.338, -15.877], [-4.703, 0.483, -15.929], [-8.661, 4.25, -15.807], [-0.799, 2.328, -15.778], [-1.662, 4.296, -15.188], [-9.496, 0.657, -15.149], [-5.457, 2.442, -15.107], [-3.541, 3.345, -15.084], [-11.395, 5.131, -15.001], [-7.492, 1.48, -15.004], [-6.207, 4.193, -14.281], [-2.395, 0.401, -14.166], [-8.2, 3.168, -14.171], [-0.375, 1.201, -14.056], [-4.473, 5.445, -13.896], [-10.197, 2.221, -13.827], [-5.224, 1.451, -13.207], [-1.658, 2.664, -11.915], [-0.058, 4.63, -11.934], [-10.065, 2.979, -11.818], [-7.848, 4.076, -11.798], [-3.763, 4.056, -11.752], [-5.699, 2.606, -11.671], [-9.88, 1.435, -9.931], [-1.937, 1.462, -9.809], [-5.862, 1.281, -9.761], [-7.902, 5.639, -9.864], [-3.831, 5.569, -9.84], [-0.038, 5.644, -9.759], [-9.819, 2.729, -7.907], [-5.881, 2.731, -7.872], [-1.966, 2.74, -7.832], [-7.865, 4.174, -7.899], [-11.781, 4.163, -7.844], [-3.917, 4.177, -7.842], [-7.861, 0.038, -5.909], [-9.816, 1.395, -5.918], [-3.935, 0.051, -5.888], [-5.902, 1.396, -5.895], [0.013, 0.046, -5.893], [-1.96, 1.379, -5.88], [-7.861, 4.171, -3.931], [-9.826, 2.732, -3.931], [-3.93, 4.171, -3.931], [-5.896, 2.732, -3.931], [0.0, 4.171, -3.931], [-1.965, 2.732, -3.931], [-7.861, 0.049, -1.965], [-9.826, 1.39, -1.965], [-3.93, 0.049, -1.965], [-5.896, 1.39, -1.965], [0.0, 0.049, -1.965], [-1.965, 1.39, -1.965], [-7.861, 4.171, 0.0], [-9.826, 2.732, 0.0], [-3.93, 4.171, 0.0], [-5.896, 2.732, 0.0], [0.0, 4.171, 0.0], [-1.965, 2.732, 0.0], [-7.861, 0.049, 1.965], [-9.826, 1.39, 1.965], [-3.93, 0.049, 1.965], [-5.896, 1.39, 1.965], [0.0, 0.049, 1.965], [-1.965, 1.39, 1.965], [-7.861, 4.171, 3.931], [-9.826, 2.732, 3.931], [-3.93, 4.171, 3.931], [-5.896, 2.732, 3.931], [0.0, 4.171, 3.931], [-1.965, 2.732, 3.931], [-7.84, 0.041, 5.902], [-9.829, 1.364, 5.837], [-3.937, 0.017, 5.934], [-5.882, 1.388, 5.903], [-0.029, 0.053, 5.878], [-1.991, 1.391, 5.922], [-0.034, 4.141, 7.812], [-7.832, 4.157, 7.871], [-3.942, 4.192, 7.968], [-9.8, 2.743, 7.742], [-2.012, 2.737, 7.901], [-5.885, 2.7, 7.897], [-0.08, 5.661, 9.693], [-9.823, 1.301, 9.588], [-7.813, 5.54, 9.887], [-3.934, 5.623, 9.978], [-5.883, 1.399, 9.892], [-1.997, 1.488, 9.96], [-9.857, 2.693, 11.434], [-11.744, 4.304, 11.746], [-7.829, 3.956, 11.868], [-2.183, 2.864, 11.993], [-5.726, 2.528, 12.031], [-4.017, 4.481, 12.188], [-10.77, 0.795, 12.833], [-2.317, 1.947, 13.913], [-4.372, 1.045, 14.167], [-0.275, 2.865, 14.246], [-6.288, 5.603, 14.273], [-8.272, 4.824, 14.292], [-10.127, 3.727, 14.371], [-1.092, 4.6, 15.071], [-5.02, 2.772, 15.077], [-8.915, 0.947, 15.222], [-3.005, 3.549, 15.209], [-10.924, 5.506, 15.3], [-6.899, 1.745, 15.337], [-3.843, 5.521, 15.901], [-7.779, 3.726, 15.932], [-1.859, 0.874, 15.917], [-11.72, 1.845, 16.075], [-5.716, 4.513, 16.071], [-9.742, 2.682, 16.151], [-2.614, 2.707, 17.0], [-6.545, 0.857, 17.06], [-10.487, 4.604, 17.107], [-0.668, 3.718, 17.113], [-4.604, 1.883, 17.108], [-8.596, 5.636, 17.248], [-9.294, 1.791, 18.076], [-5.361, 3.608, 18.018], [-1.476, 5.487, 17.962], [-6.116, 5.364, 18.879], [-2.193, 1.621, 18.832], [-10.055, 3.543, 18.891], [-8.13, 4.578, 19.045], [-4.218, 0.905, 19.027], [-0.3, 2.756, 19.014], [-8.938, 0.902, 19.952], [-5.013, 2.777, 19.909], [-1.107, 4.633, 19.88], [-6.898, 1.669, 19.98], [-2.984, 3.535, 19.975], [-10.861, 5.402, 19.949], [-9.715, 2.751, 20.869], [-5.77, 4.593, 20.869], [-1.86, 0.903, 20.836], [-7.679, 3.522, 20.902], [-3.738, 5.367, 20.924], [-11.622, 1.688, 20.879], [-8.491, 5.415, 21.792], [-4.538, 1.683, 21.799], [-0.628, 3.56, 21.766], [-10.508, 4.623, 21.941], [-6.541, 0.877, 21.962], [-2.641, 2.77, 21.98], [-11.262, 0.816, 22.765], [-7.312, 2.627, 22.785], [-3.378, 4.501, 22.832], [-8.082, 4.344, 23.61], [-4.146, 0.695, 23.703], [-0.163, 2.544, 23.624], [-10.072, 3.587, 23.73], [-6.12, 5.338, 23.759], [-2.2, 1.712, 23.8]]}, "structure_relaxed_in_r2scan": {"lattice_angstrom": [[0.0, 5.561, 0.0], [-11.791, 0.0, 0.0], [-4.071, 0.23, 40.782]], "species": ["Nb", "Nb", "Nb", "N", "N", "N", "Nb", "Nb", "Nb", "N", "N", "N", "N", "N", "Nb", "Nb", "Nb", "N", "N", "Ga", "As", "Ga", "As", "As", "Ga", "P", "P", "P", "Ga", "Ga", "Ga", "Ga", "Ga", "Ga", "As", "As", "As", "Ga", "P", "Ga", "P", "Ga", "P", "As", "Ga", "As", "Ga", "As", "Ga", "Ga", "P", "Ga", "P", "Ga", "P", "As", "Ga", "As", "Ga", "As", "Ga", "Ga", "P", "Ga", "P", "Ga", "P", "As", "Ga", "As", "Ga", "As", "Ga", "Ga", "P", "Ga", "P", "Ga", "P", "As", "As", "As", "Ga", "Ga", "Ga", "Ga", "P", "Ga", "Ga", "P", "P", "Ga", "As", "As", "Ga", "Ga", "As", "As", "N", "Nb", "Nb", "N", "Nb", "N", "N", "N", "N", "Nb", "Nb", "Nb", "N", "N", "Nb", "N", "Nb", "Nb", "N", "N", "N", "Nb", "Nb", "Nb", "N", "N", "N", "Nb", "Nb", "Nb", "N", "N", "N", "Nb", "Nb", "Nb", "N", "N", "N", "N", "N", "N", "Nb", "Nb", "Nb", "N", "N", "N", "Nb", "Nb", "Nb", "N", "N", "N", "Nb", "Nb", "Nb", "N", "N", "N"], "cartesian_positions_angstrom": [[-6.719, 5.227, -15.988], [-2.836, 1.452, -16.017], [-10.616, 3.197, -15.659], [-4.739, 0.416, -15.933], [-8.648, 4.167, -15.806], [-0.808, 2.248, -15.725], [-1.732, 4.232, -15.189], [-9.531, 0.606, -15.103], [-5.406, 2.462, -15.173], [-3.548, 3.332, -15.059], [-11.442, 5.12, -15.072], [-7.502, 1.432, -15.066], [-6.16, 4.148, -14.262], [-2.424, 0.322, -14.255], [-8.288, 3.046, -14.14], [-0.274, 1.234, -14.027], [-4.518, 5.404, -13.839], [-10.19, 2.137, -13.656], [-5.25, 1.406, -13.204], [-1.675, 2.656, -11.944], [-0.051, 4.601, -11.915], [-10.047, 2.964, -11.692], [-7.857, 4.108, -11.827], [-3.764, 4.053, -11.72], [-5.718, 2.614, -11.706], [-9.877, 1.423, -9.856], [-1.94, 1.471, -9.816], [-5.878, 1.293, -9.782], [-7.911, 5.629, -9.84], [-3.841, 5.589, -9.829], [-0.052, 5.648, -9.771], [-9.823, 2.736, -7.865], [-5.884, 2.731, -7.872], [-1.968, 2.74, -7.838], [-7.864, 4.171, -7.881], [-11.789, 4.166, -7.849], [-3.921, 4.178, -7.841], [-7.857, 0.05, -5.904], [-9.823, 1.391, -5.899], [-3.936, 0.056, -5.889], [-5.899, 1.4, -5.894], [0.004, 0.047, -5.896], [-1.964, 1.386, -5.882], [-7.861, 4.171, -3.931], [-9.826, 2.732, -3.931], [-3.93, 4.171, -3.931], [-5.896, 2.732, -3.931], [0.0, 4.171, -3.931], [-1.965, 2.732, -3.931], [-7.861, 0.049, -1.965], [-9.826, 1.39, -1.965], [-3.93, 0.049, -1.965], [-5.896, 1.39, -1.965], [0.0, 0.049, -1.965], [-1.965, 1.39, -1.965], [-7.861, 4.171, 0.0], [-9.826, 2.732, 0.0], [-3.93, 4.171, 0.0], [-5.896, 2.732, 0.0], [0.0, 4.171, 0.0], [-1.965, 2.732, 0.0], [-7.861, 0.049, 1.965], [-9.826, 1.39, 1.965], [-3.93, 0.049, 1.965], [-5.896, 1.39, 1.965], [0.0, 0.049, 1.965], [-1.965, 1.39, 1.965], [-7.861, 4.171, 3.931], [-9.826, 2.732, 3.931], [-3.93, 4.171, 3.931], [-5.896, 2.732, 3.931], [0.0, 4.171, 3.931], [-1.965, 2.732, 3.931], [-7.846, 0.044, 5.903], [-9.828, 1.371, 5.845], [-3.946, 0.028, 5.922], [-5.89, 1.394, 5.901], [-0.023, 0.058, 5.877], [-1.991, 1.389, 5.911], [-0.031, 4.143, 7.811], [-7.844, 4.164, 7.88], [-3.959, 4.19, 7.938], [-9.808, 2.74, 7.755], [-2.017, 2.749, 7.868], [-5.902, 2.697, 7.894], [-0.078, 5.657, 9.695], [-9.832, 1.311, 9.615], [-7.826, 5.54, 9.912], [-3.947, 5.625, 9.939], [-5.893, 1.4, 9.885], [-2.006, 1.479, 9.896], [-9.879, 2.696, 11.48], [-11.741, 4.333, 11.77], [-7.824, 3.931, 11.86], [-2.238, 2.819, 11.909], [-5.693, 2.57, 12.006], [-4.002, 4.505, 12.133], [-10.815, 0.797, 12.857], [-2.381, 1.991, 13.792], [-4.363, 1.108, 14.136], [-0.379, 2.827, 14.226], [-6.297, 5.635, 14.256], [-8.211, 4.857, 14.306], [-10.136, 3.708, 14.45], [-1.076, 4.577, 15.115], [-5.013, 2.786, 15.094], [-8.916, 0.925, 15.222], [-2.974, 3.545, 15.22], [-10.89, 5.478, 15.368], [-6.904, 1.745, 15.399], [-3.834, 5.544, 15.887], [-7.756, 3.771, 15.924], [-1.857, 0.92, 15.76], [-11.712, 1.883, 16.036], [-5.648, 4.538, 16.041], [-9.723, 2.601, 16.121], [-2.602, 2.63, 16.999], [-6.526, 0.83, 17.082], [-10.482, 4.529, 17.134], [-0.704, 3.708, 17.284], [-4.647, 1.975, 17.232], [-8.586, 5.592, 17.274], [-9.282, 1.778, 18.084], [-5.344, 3.617, 18.077], [-1.464, 5.47, 17.965], [-6.111, 5.366, 18.858], [-2.124, 1.544, 18.79], [-10.013, 3.528, 18.926], [-8.088, 4.503, 19.087], [-4.181, 0.887, 19.031], [-0.225, 2.611, 19.03], [-8.862, 0.871, 19.953], [-4.89, 2.682, 20.137], [-1.075, 4.505, 19.94], [-6.856, 1.647, 20.054], [-2.953, 3.506, 20.066], [-10.808, 5.348, 20.043], [-9.683, 2.707, 20.894], [-5.744, 4.591, 20.853], [-1.825, 0.888, 20.817], [-7.686, 3.461, 20.972], [-3.711, 5.448, 20.942], [-11.635, 1.663, 20.856], [-8.468, 5.395, 21.835], [-4.539, 1.768, 21.912], [-0.599, 3.565, 21.856], [-10.498, 4.555, 22.042], [-6.545, 0.839, 22.025], [-2.593, 2.826, 22.088], [-11.22, 0.781, 22.816], [-7.282, 2.617, 22.855], [-3.301, 4.477, 22.903], [-8.005, 4.376, 23.705], [-4.07, 0.634, 23.605], [-0.131, 2.483, 23.631], [-10.025, 3.534, 23.817], [-6.035, 5.324, 23.826], [-2.176, 1.721, 23.908]]}}], "notes_on_the_results": {"notes": ["the search could add or remove atoms at the chemical potentials given, as if from a reservoir, and the interface energy includes what that gained; had the two crystals been their only source, with pure elements left over or the alloy's proportions shifted, the same cells would give 2.09 J/m², or less if those elements reacted in turn"]}, "run_times": ["structure search with the learned potential PET-MAD (158 atoms): 788 s on 16 vCPUs (AMD EPYC).", "r²SCAN relaxation in our DFT code (158 atoms): 511 s on 16 vCPUs (AMD EPYC).", "r²SCAN single point in our DFT code (158 atoms): 837 s on 16 vCPUs (AMD EPYC)."]}